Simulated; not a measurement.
{"formula": "BaCu2O4", "space_group": "I4_1/a", "property": "lattice thermal conductivity", "of": {"temperature_K": 600}, "method": {"name": "the phonons' Boltzmann equation with three-phonon, four-phonon and isotope scattering, and wave-like tunnelling between branches, on forces from r²SCAN", "program": "The DFT code, phono3py 4.13 and FourPhonon 1.3, with our own scripts for the force constants", "known_error": "In our test of r²SCAN near 300 K on 44 crystals that are bonded in three dimensions, it lay typically 13% above single crystals' measured values and 50% above polycrystals', and one in ten was off by a factor of 2."}, "notes": ["The crystal is taken as perfectly ordered, and any mixing of its elements on one kind of site, as in a solid solution, would usually lower the conductivity, and greatly if their masses differ widely.", "The conductivity is a mean over directions, for the perfect lattice as it is at 0 K, whether or not that survives to this temperature.", "The force constants were fitted to the forces in 100 randomly displaced supercells, with Born charges found by perturbation theory with r²SCAN.", "The strongest bonds set the cubic forces' share, which says little of a loosely held atom.", "The carriers' medians are weighted by the heat that each mode carries, and that of the free path needn't be the product of the other two. These medians follow whichever modes still carry the heat, so more scattering can raise them.", "Branches are counted from the lowest at each wavevector.", "The phonons' mesh has 490 wavevectors, and a listed mode's share of the heat is that of all its equivalent wavevectors together. The modes nearest Γ also stand for the longer waves that the mesh misses, so their shares, and those of the lowest frequencies, depend on the mesh.", "Tunnelling between branches is in the conductivity, and is left out of the shares of the heat and of the medians.", "The grains' walls are taken to scatter every phonon.", "Wavevectors q are in the reciprocal axes of the conventional cell.", "The remaining notes are on the crystal's structure and ground state.", "In our tests on oxides and fluorides of Cu or Ag that is beyond divalent, the gap in r²SCAN was typically 45 to 65% narrower than HSE06's, which may itself be too wide."], "caution": "The crystal's structure or ground state is in some doubt; see the notes after the results.", "structure": {"origin_choice": 2, "cell": {"a": 6.27, "c": 9.456}, "sites": [["Ba", "4a", 0, 0.25, 0.125], ["Cu", "8d", 0, 0, 0.5], ["O", "16f", 0.1462, 0.0058, 0.6682]], "relaxed_in": "r²SCAN", "starting_structure": "a calculated one, made by putting other elements into a structure from the Materials Project or the Crystallography Open Database and relaxing it with the learned potential PET-OMat"}, "values": {"conductivity_W_per_m_K": 3.8, "conductivity_by_axis_W_per_m_K": {"a": 3.9, "b": 3.9, "c": 3.7}, "isotopically_pure_conductivity_W_per_m_K": 3.8, "conductivity_in_100_nm_grains_W_per_m_K": 3.0, "frequency_below_which_heat_is_carried_in_100_nm_grains_cm-1": {"50%": 62, "90%": 208}, "percent_of_heat_by_the_lowest_three_branches_in_100_nm_grains": 65, "lattice_thermal_diffusivity_mm2_per_s": 1.3, "isochoric_heat_capacity_MJ_per_m3_K": 2.91, "heat_carriers": {"median_free_path_nm": 22, "median_speed_km_per_s": 2.6, "median_lifetime_ps": 7.7, "percent_of_heat_capacity_that_carries_half_the_heat": 0.91}, "frequency_below_which_heat_is_carried_cm-1": {"50%": 53, "90%": 171}, "percent_of_heat_by_frequency_cm-1": {"0 to 50": 46, "50 to 100": 34, "100 to 150": 8, "150 to 200": 4, "200 to 250": 2, "250 to 300": 1, "over 300": 5}, "percent_of_heat_by_branch": {"1": 27, "2": 23, "3": 23, "4": 5, "5": 3, "6": 3, "7 to 42": 16}, "modes_that_carry_the_most_heat": [{"branch": 1, "at": "q = (1/7, 0, 0)", "equivalent_wavevectors": 4, "frequency_cm-1": 15, "speed_km_per_s": 3.2, "lifetime_ps": 52, "percent_of_heat": 5.5}, {"branch": 3, "at": "q = (1/7, 0, 0)", "equivalent_wavevectors": 4, "frequency_cm-1": 38, "speed_km_per_s": 5.0, "lifetime_ps": 20, "percent_of_heat": 5.2}, {"branch": 3, "at": "q = (1/7, 0, 1/5)", "equivalent_wavevectors": 8, "frequency_cm-1": 56, "speed_km_per_s": 5.3, "lifetime_ps": 9.2, "percent_of_heat": 4.4}, {"branch": 2, "at": "q = (1/7, 0, 1/5)", "equivalent_wavevectors": 8, "frequency_cm-1": 32, "speed_km_per_s": 3.0, "lifetime_ps": 22, "percent_of_heat": 3.3}, {"branch": 1, "at": "q = (1/7, 0, 1/5)", "equivalent_wavevectors": 8, "frequency_cm-1": 22, "speed_km_per_s": 2.6, "lifetime_ps": 24, "percent_of_heat": 2.7}, {"branch": 3, "at": "q = (0, 0, 1/5)", "equivalent_wavevectors": 2, "frequency_cm-1": 48, "speed_km_per_s": 6.4, "lifetime_ps": 13, "percent_of_heat": 2.5}, {"branch": 2, "at": "q = (1/7, 1/7, 0)", "equivalent_wavevectors": 4, "frequency_cm-1": 25, "speed_km_per_s": 3.4, "lifetime_ps": 26, "percent_of_heat": 2.5}, {"branch": 1, "at": "q = (1/7, 1/7, 1/5)", "equivalent_wavevectors": 8, "frequency_cm-1": 29, "speed_km_per_s": 2.9, "lifetime_ps": 18, "percent_of_heat": 2.4}], "heat_capacity_weighted_anharmonic_linewidth_percent_of_frequency": 3.6, "cubic_forces_at_classical_thermal_displacements_percent_of_harmonic": 23, "four_phonon_percent_of_heat_carrying_phonons_scattering": 9, "tunnelling_percent_of_conductivity": 12}, "ground_state": {"method": "r²SCAN", "program": "dft", "energy_above_hull_meV_per_atom": 42, "magnetic_order": "none"}, "notes_on_the_results": {"notes": ["The conductivity would be 9% higher without four-phonon scattering, and unchanged in the relaxation-time approximation.", "Our own correction for the longest sound waves, which phono3py's mesh samples poorly, gives 13% of the conductivity.", "Tunnelling isn't calculated again for the mean values without four-phonon scattering, with one isotope of each element and in grains, but is held at 0.45 W/(m K).", "By the fitted force constants, the lowest optical mode at Γ is 111 cm⁻¹, with 45% of its kinetic energy on Ba, 41% on Cu and 14% on O; and the lowest mode of the waves that double the cell, at the zone-boundary point q = (0, 0, 1), is 57 cm⁻¹, moving the atoms mostly perpendicular to c, with 56% of its kinetic energy on Ba, 23% on O and 20% on Cu.", "A separate calculation of its harmonic spectrum, by frozen waves, found no imaginary mode at its own wavevectors.", "The remaining notes are on the crystal's structure and ground state.", "The crystal lies 42 meV per atom above another structure of this formula, one from our own calculations in space group Cmmm."]}, "run_times": {"this_property": ["Drawing of randomly displaced supercells: 2 s on 4 vCPUs (AMD EPYC).", "r²SCAN single point, 102 runs: from 9 s (42 atoms, 12 k-points) to 28 s (70 atoms, 12 k-points) on 16 vCPUs, summing to 28 min.", "r²SCAN single point, 2 runs (42 atoms, 9 k-points): 19 to 23 s each on 4 vCPUs (AMD EPYC).", "r²SCAN DFPT permittivity and Born charges with their ground state (14 atoms, 5×5×5 k-mesh, further k-points of its own for the field's response): 13 s on 16 vCPUs (AMD EPYC).", "phono3py and FourPhonon, phonon Boltzmann transport with three-phonon scattering and randomly sampled four-phonon processes, after a fit of force constants to given forces (14 atoms, 490 three-phonon q-points): 4.2 min on 16 vCPUs (Intel Xeon).", "Together these used 8.7 vCPU-hours."]}}